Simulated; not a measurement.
{"formula": "HfVFe", "space_group": "Imma", "property": "plasma frequency and Fermi velocity", "method": {"name": "r²SCAN", "program": "The DFT code and BoltzTraP2 26.3.1", "known_error": "In our tests on 28 metals, its plasma frequencies missed the measured ones by 13% in the median and were mostly too high, most of all in the magnets Fe and FeSn, at 1.7 and 2.6 times the measured."}, "notes": ["BoltzTraP2 interpolated the bands from 343 irreducible k-points. The sums over the Fermi surface are at 300 K, without spin–orbit coupling. The plasma frequency is Drude's, unscreened. All electrons are taken to have one mean free path λ, which isn't calculated. Correlations that make electrons heavier are left out.", "These are the figures of the magnetic order that is given, and can change much with that order.", "The remaining notes are on the crystal's structure and ground state.", "r²SCAN can give a metal moments that are too large, or that the real one lacks, and can choose the wrong order."], "caution": "The crystal's structure or ground state is in some doubt; see the notes after the results.", "values": {"plasma_frequency_eV": 3.9, "rms_fermi_velocity_1e5_m_per_s": 3.84, "resistivity_times_mean_free_path_1e-16_ohm_m2": 12.9, "lowest_plasma_frequency_eV": 3.7, "highest_plasma_frequency_eV": 4.03, "resistivity_times_mean_free_path_along_best_axis_1e-16_ohm_m2": 12.0, "resistivity_times_mean_free_path_along_worst_axis_1e-16_ohm_m2": 14.2, "spin_polarisation_of_current_percent": -9}, "structure": {"cell": {"a": 5.144, "b": 5.055, "c": 7.055}, "sites": [["Hf", "4e", 0, 0.25, 0.6273], ["V", "4c", 0.25, 0.25, 0.25], ["Fe", "4a", 0, 0, 0]], "relaxed_in": "r²SCAN", "starting_structure": "a calculated one from the Alexandria database"}, "ground_state": {"method": "r²SCAN", "program": "dft", "energy_above_hull_meV_per_atom": 0, "magnetic_order": "ferrimagnetic", "kind_of_order_is_decided_in_this_method": false}, "notes_on_the_results": {"notes": ["The plasma frequency is 4.03 eV along b, 3.97 along a and 3.70 along c, with a root mean square of 3.90.", "The resistivity times λ is 12.0 × 10⁻¹⁶ Ω m² along b, 12.7 along a and 14.2 along c, with a harmonic mean of 12.9.", "The mean plasma frequency is 2.64 eV for the majority spin and 2.87 eV for the minority spin, which add in squares. In these sums the two spins have 0.35 and 0.25 states per eV and atom, with root-mean-square velocities of 3.40 and 4.37 × 10⁵ m/s. With one relaxation time, the current's spin polarisation is 9%, in favour of the minority spin.", "The remaining notes are on the crystal's structure and ground state.", "The magnetic order is undecided, since the lowest states are too close to rank with confidence."]}, "run_times": {"this_property": ["r²SCAN single point with band energies, 3 runs (6 atoms, 10×10×10 k-mesh, spin-polarised): from 23 s (bands at 343 k-points) to 24 s (bands at 125 k-points) on 16 vCPUs (AMD EPYC), summing to 70 s.", "BoltzTraP2, band interpolation and Boltzmann transport, 2 runs (6 atoms, 13 bands): 7 s (125 irreducible k-points) and 9 s (343 irreducible k-points) on 4 vCPUs (Intel Xeon).", "Together these used 20 vCPU-minutes."]}}